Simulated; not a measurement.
{"formula": "C13H13N5O6", "space_group": "P-1", "property": "Bader charges", "method": {"name": "r²SCAN+rVV10, with Bader's analysis of the density", "program": "our DFT code", "known_error": "In our tests on over 100 crystals, our DFT code's and VASP's mean charges of an element differed by 0.01 e in the median, and by about 0.3 e at most, in perchlorates, where our DFT code's match a calculation with all the electrons."}, "notes": ["Sites are numbered by element in the order of the structure's list, and are given only where an element's atoms differ by 0.05 e or more.", "A Bader charge is not an oxidation state: in a salt it's usually smaller, and in an alloy it also counts how the atoms share the space.", "Our own script averages the atoms' charges, and gives any maximum of the density on a bond between two like atoms of a non-metal or metalloid to those atoms.", "The remaining notes are on the crystal's structure and ground state.", "In a crystal of molecules, the gap in r²SCAN+rVV10 was typically 35 to 45% narrower than by G₀W₀ in our tests."], "values": {"mean_charges_e": {"C": 0.32, "H": 0.2, "O": -0.67, "N": -0.56}, "charges_of_unlike_sites_e": {"C1": 0.45, "C2": 0.01, "C3": 0.26, "C4": 0.01, "C5": 2.0, "C6": -0.01, "C7": 0.01, "C8": 0.41, "C9": 0.05, "C10": -0.01, "C11": 0.51, "C12": 0.03, "C13": 0.49, "H1": 0.1, "H2": 0.11, "H3": 0.12, "H4": 0.06, "H5": 0.07, "H6": 0.49, "H7": 0.1, "H8": 0.14, "H9": 0.48, "H10": 0.16, "H11": 0.11, "H12": 0.53, "H13": 0.15, "O1": -1.26, "O2": -0.51, "O3": -0.52, "O4": -0.61, "O5": -0.57, "O6": -0.57, "N1": -1.34, "N2": 0.31, "N3": -1.29, "N4": -1.36, "N5": 0.88}, "mean_basin_volumes_Å3": {"C": 9.5, "H": 5.0, "O": 16.3, "N": 10.4}}, "structure": {"cell": {"a": 8.046, "b": 8.952, "c": 10.611, "alpha": 103.08, "beta": 103.76, "gamma": 101.44}, "sites": [["C", "2i", 0.0668, 0.313, 0.0098], ["C", "2i", 0.0735, 0.1529, 0.7944], ["C", "2i", 0.0713, 0.9627, 0.206], ["C", "2i", 0.0802, 0.8048, 0.9933], ["C", "2i", 0.0996, 0.5016, 0.2309], ["C", "2i", 0.1411, 0.2895, 0.9014], ["C", "2i", 0.1478, 0.9413, 0.1007], ["C", "2i", 0.1749, 0.7179, 0.4374], ["C", "2i", 0.2694, 0.6724, 0.5578], ["C", "2i", 0.2999, 0.5228, 0.545], ["C", "2i", 0.3244, 0.7792, 0.6856], ["C", "2i", 0.3834, 0.4834, 0.6584], ["C", "2i", 0.4363, 0.5948, 0.7832], ["H", "2i", 0.0321, 0.6824, 0.4235], ["H", "2i", 0.1293, 0.1348, 0.7106], ["H", "2i", 0.1373, 0.7874, 0.9107], ["H", "2i", 0.2139, 0.847, 0.4572], ["H", "2i", 0.2519, 0.3817, 0.9025], ["H", "2i", 0.2468, 0.5296, 0.1002], ["H", "2i", 0.2591, 0.0331, 0.1029], ["H", "2i", 0.2587, 0.4355, 0.4467], ["H", "2i", 0.3102, 0.7042, 0.288], ["H", "2i", 0.3088, 0.8986, 0.7056], ["H", "2i", 0.4064, 0.3668, 0.6504], ["H", "2i", 0.4464, 0.818, 0.8882], ["H", "2i", 0.5002, 0.5751, 0.8772], ["O", "2i", 0.0239, 0.5744, 0.7411], ["O", "2i", 0.0763, 0.1236, 0.4103], ["O", "2i", 0.2707, 0.2072, 0.3134], ["O", "2i", 0.4299, 0.6606, 0.0741], ["O", "2i", 0.4611, 0.0963, 0.9221], ["O", "2i", 0.497, 0.1486, 0.7387], ["N", "2i", 0.1443, 0.4522, 0.1126], ["N", "2i", 0.1434, 0.1065, 0.3165], ["N", "2i", 0.2081, 0.644, 0.3135], ["N", "2i", 0.4055, 0.738, 0.7929], ["N", "2i", 0.4908, 0.8059, 0.1384]], "relaxed_in": "r²SCAN+rVV10", "starting_structure": "a measured one from the Crystallography Open Database"}, "ground_state": {"method": "r²SCAN+rVV10", "program": "our DFT code", "energy_above_hull_meV_per_atom": 370, "magnetic_order": "none"}, "notes_on_the_results": {"notes": ["The basins leave out 3% of the cell, where the density is under 0.001 electrons per bohr³."]}, "run_times": {"this_property": ["Our DFT code, r²SCAN+rVV10 single point with Bader charges (74 atoms, 60 k-points): 50 s on 16 vCPUs (Intel Xeon)."]}}